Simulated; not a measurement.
{"formula": "Y2ZnAl2", "space_group": "P4/mbm", "property": "plasma frequency and Fermi velocity", "method": {"name": "r²SCAN", "program": "The DFT code and BoltzTraP2 26.3.1", "known_error": "In our tests on 28 metals, its plasma frequencies missed the measured ones by 13% in the median and were mostly too high, most of all in the magnets Fe and FeSn, at 1.7 and 2.6 times the measured."}, "notes": ["BoltzTraP2 interpolated the bands from 250 irreducible k-points. The sums over the Fermi surface are at 300 K, without spin–orbit coupling. The plasma frequency is Drude's, unscreened. All electrons are taken to have one mean free path λ, which isn't calculated. Correlations that make electrons heavier are left out."], "caution": "The crystal's structure or ground state is in some doubt; see the notes after the results.", "structure": {"cell": {"a": 6.873, "c": 4.708}, "sites": [["Y", "4g", 0.1699, 0.6699, 0], ["Zn", "2b", 0, 0, 0.5], ["Al", "4h", 0.3639, 0.8639, 0.5]], "relaxed_in": "r²SCAN", "starting_structure": "a calculated one from the Alexandria database"}, "values": {"plasma_frequency_eV": 2.66, "rms_fermi_velocity_1e5_m_per_s": 3.96, "resistivity_times_mean_free_path_1e-16_ohm_m2": 30.0, "lowest_plasma_frequency_eV": 2.5, "highest_plasma_frequency_eV": 2.96, "resistivity_times_mean_free_path_along_best_axis_1e-16_ohm_m2": 23.1, "resistivity_times_mean_free_path_along_worst_axis_1e-16_ohm_m2": 35.2}, "ground_state": {"method": "r²SCAN", "program": "dft", "energy_above_hull_meV_per_atom": 68, "magnetic_order": "none"}, "notes_on_the_results": {"notes": ["The plasma frequency is 2.50 eV in the ab plane and 2.96 along c, with a root mean square of 2.66. On their own k-mesh, these sums have 0.39 states per eV and atom at the Fermi level.", "The resistivity times λ is 35.2 × 10⁻¹⁶ Ω m² in the ab plane and 23.1 along c, with a harmonic mean of 30.0.", "The remaining notes are on the crystal's structure and ground state.", "The crystal lies 68 meV per atom above another structure of this formula, one from Alexandria in space group C2/m."]}, "run_times": {"this_property": ["r²SCAN single point with band energies (10 atoms, 192 k-points, bands at 45 k-points): 34 s on 4 vCPUs (Intel Xeon).", "r²SCAN single point with band energies, 4 runs (10 atoms, 192 k-points): from 7 s (bands at 250 k-points) to 13 s (bands at 320 k-points) on 16 vCPUs, summing to 38 s.", "BoltzTraP2, band interpolation and Boltzmann transport, 3 runs (10 atoms): from 3 s (7 bands, 45 irreducible k-points) to 4 s (8 bands, 250 irreducible k-points) on 4 vCPUs (AMD EPYC), summing to 11 s.", "Together these used 13 vCPU-minutes."]}}